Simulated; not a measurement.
{"step": "CH3CCHC(CH3)O* → CH3CCH* + CH3CO*", "face": "CoSi₂(111)", "about": "Part of a network of reactions for the thermal atomic layer deposition of CoSi2 on itself. The slab was cut from the crystal at rev-vdW-DF2's lattice (a = 5.349 Å), and is 10.7 Å thick, with its lowest 50% of atoms held and Si outermost. In rev-vdW-DF2 it had the lowest surface energy of 18 endings of 9 low-index faces that aren't polar, each in its smallest cell, at chemical potentials midway between those of the film's equilibria with its two neighbouring solids. In rev-vdW-DF2's tests of this slab with Cl, CO and an adatom, a finer k-mesh than the energies' moved an energy of adsorption by up to 0.02 eV (1.6%), a wider cell (where the site was the same) by 0.01 eV (1.2%), and more held layers by 0.09 eV (7.5%), where the percentages are of those energies' mean size.", "method": "Plane-wave PAW DFT in our DFT code. rev-vdW-DF2 made the structures and vibrations, from starts that learned potentials proposed, and r²SCAN+rVV10, optB88-vdW and RPBE are single points on those structures. optB88-vdW is close kin to rev-vdW-DF2, so their agreement shows little, and RPBE has no dispersion, so it binds large fragments too weakly. A star marks what is adsorbed. Each fragment is alone in its cell on a clean face, where a film that grows is crowded and rough. Energies are electronic, with no zero-point energy unless they say so. The slab is Co36Si72, with its lowest 54 atoms held, in a cell of 1.12 nm² by 27.5 Å, with a dipole correction. Its k-mesh is 2×2 shifted for structures and 3×3 shifted for energies, which are extrapolated from a Gaussian smearing of 0.2 eV. Each energy had a search for lower electronic states. rev-vdW-DF2's also tested for a magnet, and the other methods have spin only where it found one. Wavenumbers are with the slab held still, so by the reduced mass the stretch of a bond to one of its atoms is too low, by up to about half where that atom is much the lighter. Reactants and products are each at their lowest found, and apart, from runs that aren't among those timed here. Atoms count as bonded within 1.22 times the sum of their covalent radii plus 0.1 Å, and hollows of different stacking aren't told apart.", "search": "The learned potential PET-MAD began 18 scans and 40 guesses with the bonds half made, and refined the lowest, which it also tried at 24 other places. Another learned potential climbed from 32 copies of the lowest tops. DFT tried 1 of the lowest paths, and a lower one may exist. Moves between sites and conformers are taken to be faster than the step. One calculator jumped between all these structures, which is the likely cause of any warning on its trajectory's energy.", "known_errors": ["Against 15 barriers of small molecules on Ru, Rh, Ir and NiAl, derived from measurements (three are those of functionals that match molecular beams, one of them RPBE), the mean absolute error was 0.41 eV (46% of the mean size) in rev-vdW-DF2, 0.50 (55%) in r²SCAN+rVV10, 0.35 (39%) in optB88-vdW and 0.16 (18%) in RPBE. On average rev-vdW-DF2 put the 7 from the gas 0.56 eV (77%) too low, the 5 splittings on the surface 0.29 eV (31%) too low and the 3 recombinations 0.28 eV (22%) too high. In rev-vdW-DF2, 29 differences between them of over 0.2 eV (0.87 on average) were 58% off, and 86% had the right sign. So rev-vdW-DF2 missed our pass mark (0.2 eV and 25%, with differences under 50% off and 85% right in sign). RPBE met it. Trends between faces are barely tested. No measured case had a halogen, a precursor or a large ligand, or was on Mo or a silicide.", "A random 162 steps were searched again on PET-MAD alone, about three times as hard and from another seed. In rev-vdW-DF2 its top was over 0.1 eV lower (about 14% of a typical barrier) in 24, and that much higher in 11. Only 10 of the lower ones were converged saddles that lead to the products, and those were at most 0.5 eV lower.", "As a test of the program alone, VASP made r²SCAN+rVV10 single points on the same structures for 1099 steps of smaller fragments without spin. Its barriers differed from our DFT code's by a mean 0.004 eV (0.6% of their mean size), and by at most 0.03."], "outcome": "The top is a saddle that was converged on DFT's forces, with a negative curvature along its mode. DFT relaxations from its two sides gave the structures before and after it. Those could stop at 0.05 eV/Å, so either may be a shelf and no true minimum.", "top_above_the_reactants_eV": {"rev-vdW-DF2": 0.52, "r²SCAN+rVV10": 0.37, "optB88-vdW": 0.65, "RPBE": 0.67, "range": "0.30 eV, 54% of their mean size (0.28 eV without RPBE)"}, "reaction_energy_eV": {"rev-vdW-DF2": -0.24, "r²SCAN+rVV10": -0.47, "optB88-vdW": -0.14, "RPBE": -0.24, "range": "0.33 eV, 121% of their mean size (0.33 eV without RPBE)", "signs": "agree"}, "rates": {"about": "By transition-state theory, at kT/h over the highest in free energy of the top and the two sides, with no tunnelling, diffusion or count of equivalent paths. Where two fragments meet, a constant is per site, and is to be multiplied by both coverages. The adsorbate's atoms vibrate harmonically on a rigid slab, with imaginary modes and those under 50 cm⁻¹ raised to that, which understates the entropy of what is loosely bound.", "°C": [200, 300, 400], "forward": {"rev-vdW-DF2_zero_point_change_to_the_top_eV": -0.07, "rev-vdW-DF2_prefactor_over_the_top_at_300_°C_per_s": "1.6e+12", "log10_rate_constant_per_s": {"rev-vdW-DF2": [7.4, 8.3, 8.9], "r²SCAN+rVV10": [9.0, 9.6, 10.0], "optB88-vdW": [6.0, 7.1, 7.9], "RPBE": [5.9, 7.0, 7.8], "range": [3.1, 2.6, 2.2], "range_without_RPBE": [3.0, 2.5, 2.1]}}, "backward": {"rev-vdW-DF2_zero_point_change_to_the_top_eV": -0.01, "rev-vdW-DF2_prefactor_over_the_top_at_300_°C_per_s": "1.8e+12", "log10_rate_constant_per_s": {"rev-vdW-DF2": [4.3, 5.7, 6.7], "r²SCAN+rVV10": [3.4, 5.0, 6.0], "optB88-vdW": [4.0, 5.4, 6.5], "RPBE": [2.8, 4.4, 5.6], "range": [1.5, 1.3, 1.1], "range_without_RPBE": [0.9, 0.7, 0.7]}}}, "in_rev-vdW-DF2": {"apart": {"CH3CCHC(CH3)O*": "C to 1 Co and 1 Si; O to 1 Si", "CH3CO*": "C to 1 Co and 1 Si; O to 1 Si", "CH3CCH*": "C to 1 Co and 1 Si (×2)"}, "along_the_path": {"before": {"eV_against_the_top_on_the_structures_mesh": -0.2, "parting_C6–C8_Å": 1.6, "bonded": "C to 1 Co and 1 Si (×3); O to 1 Si"}, "top": {"eV_against_the_top_on_the_structures_mesh": 0.0, "parting_C6–C8_Å": 2.01, "bonded": "C to 1 Co and 1 Si (×3); O to 1 Si"}, "after": {"eV_against_the_top_on_the_structures_mesh": -0.74, "parting_C6–C8_Å": 3.24, "bonded": "C to 1 Co and 1 Si (×3); O to 1 Si"}}, "at_the_top": {"bonds_to_the_slab_Å": {"C5–Si(s)": [1.88], "C5–Co(s)": [2.09], "C6–Si(s)": [1.95], "C6–Co(s)": [2.17], "C8–Co(s)": [2.06], "C8–Si(s)": [2.26], "O13–Si(s)": [1.74]}, "own_bonds_Å": {"C1–C5": 1.51, "C5–C6": 1.43, "C8–C9": 1.51, "C8–O13": 1.38}, "bader_charge_e": -2.17, "bader_charges_e": {"C1": 0.02, "C5": -0.73, "C6": -0.64, "C8": 0.28, "C9": 0.03, "O13": -1.28}, "work_function_eV": {"clean": 5.15, "with_it": 4.54}, "d_band_centre_of_the_bonded_atoms_when_clean_eV": -1.26, "largest_move_of_a_slab_atom_Å": 0.21, "wavenumbers_cm-1": "300i 129 154 162 180 209 227 287 290 325 389 403 473 496 626 642 876 906 937 984 990 1049 1069 1101 1205 1223 1344 1346 1409 1410 1420 1422 2910 2919 2931 2967 2982 2989 3001", "structure_Å": "C1 0.00 0.00 2.48; H2 0.91 0.54 2.17; H3 0.28 -0.66 3.32; H4 -0.74 0.73 2.85; C5 -0.55 -0.84 1.36; C6 -1.96 -1.13 1.37; H7 -2.50 -0.61 2.19; C8 -2.64 -3.02 1.31; C9 -3.57 -2.97 2.50; H10 -4.40 -2.26 2.34; H11 -3.02 -2.68 3.42; H12 -3.99 -3.97 2.66; O13 -1.56 -3.84 1.58; Co(s) -1.31 -0.22 -0.48; Si(s) 0.66 -1.46 0.06; Si(s) -3.21 -1.36 -0.10; Co(s) -3.20 -3.49 -0.61; Si(s) -1.23 -4.59 0.04"}}, "run_times": ["a search for a fragment's poses with the learned potential PET-MAD (121 atoms): 1,514 s on 16 vCPUs (AMD EPYC).", "a search for a step's saddles with the learned potential PET-MAD (121 atoms): 2,173 s on 16 vCPUs (AMD EPYC).", "rev-vdW-DF2 search for a saddle and its ends in our DFT code, with the learned potential PET-MAD choosing the steps (121 atoms): 520 s on 16 vCPUs (AMD EPYC).", "rev-vdW-DF2 relaxation of a slab in our DFT code (108 atoms): 32 s on 16 vCPUs (AMD EPYC).", "rev-vdW-DF2 single point on a slab in our DFT code, with a search for lower electronic states, 3 runs (108 to 121 atoms): 19 to 412 s each on 16 vCPUs (AMD EPYC, Intel Xeon).", "r²SCAN+rVV10 single point on a slab in our DFT code, with a search for lower electronic states, 2 runs (108 to 121 atoms): 115 to 259 s each on 16 vCPUs (AMD EPYC).", "optB88-vdW single point on a slab in our DFT code, with a search for lower electronic states, 2 runs (108 to 121 atoms): 45 to 78 s each on 16 vCPUs (AMD EPYC).", "RPBE single point on a slab in our DFT code, with a search for lower electronic states, 2 runs (108 to 121 atoms): 34 to 62 s each on 16 vCPUs (AMD EPYC).", "searches for saddles and their ends with a learned potential, and not DFT (121 atoms): 27 s on one shared H100.", "rev-vdW-DF2 force constants of an adsorbate by finite differences in our DFT code, 3 runs (121 atoms): 554 to 647 s each on 16 vCPUs (AMD EPYC)."]}